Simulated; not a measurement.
{"formula": "TlAmS2", "space_group": "R-3m", "property": "orbital make-up of the electronic states", "method": {"name": "r²SCAN+rVV10, with Löwdin's projections of the states", "program": "our DFT code", "known_error": "In our tests on 61 crystals, our DFT code and VASP agreed within 0.05 eV on a centre and 1 point on a share nine times in ten, but another choice of orbitals often changes a share by 10 to 60% of itself, and typically moves a centre by 0.1 eV, or by 0.3 for an early metal's d and 0.7 for a metal's p."}, "notes": ["Our DFT code projects the states on free atoms' orbitals, made orthogonal by Löwdin's method, and our own script averages over energy, so counts and shares are approximate.", "A shell's centre is the mean energy of the middle 80% of its filled states, over all its element's atoms, and its marks are the means around their 10% and 90% points. Its count includes its share of the bonds, so a formally empty shell has one too.", "Energies are from the Fermi level, and states are counted down to −12 eV, or −17 for Tl 6s, Tl 6p, Am 6d and S 3p. A shell may have gaps between its marks, so its centre is a mean and needn't be a level. Weight in a distant band can pull a mark far out, and the centre too.", "In reality the 5f states of Am are much changed by spin–orbit coupling and by correlation, which are left out, so their figures are only a rough guide.", "Densities of states are of both spins, and are converged to about 5%, except beside narrow peaks and in dips. Those at the Fermi level are averaged over about 0.1 eV, so beside a steep edge they take in its tail.", "The rest of the states lies in shells that aren't named, such as most elements' outer s, or in no orbital, as between the atoms. Most metals' empty p shells aren't projected on, so their neighbours' counts and shares take in part of that weight.", "The d shell of Am is wide enough to take in part of the neighbours' states, so its weight in the filled states and at the Fermi level can be too high.", "These states are calculated without spin–orbit coupling, which would split Tl 6p.", "The remaining notes are on the crystal's structure and ground state.", "Nearly all the compounds of Am from which the hull is built are copies of like elements' compounds, so a missing competing phase is likelier than usual.", "A partly filled 5f shell has several states in r²SCAN, and a calculation can end in one that is up to 0.1 eV per atom above the lowest, with another gap and another ranking of the magnetic orders. In our tests against measurement, r²SCAN bound trivalent americium too weakly, by about 0.8 eV for each Am atom, and tetravalent by 0.4. So it can make americium divalent where it really isn't.", "The ground state's moments on americium are the spins alone, without the orbital moments that spin–orbit coupling brings. In trivalent americium, the usual kind, the orbital moment cancels the spin, so americium may really have no moment.", "r²SCAN puts the filled 5f levels of americium too high and the empty ones too low, which can close a gap.", "r²SCAN+rVV10 can give a metal moments that are too large, or that the real one lacks, and can choose the wrong order."], "caution": "The crystal's structure or ground state is in some doubt; see the notes after the results.", "values": {"filled_shells": {"Tl 6s": {"electrons_per_atom": 1.9, "centre_eV": -4.6, "lower_mark_eV": -6.2, "upper_mark_eV": -1.5}, "Tl 6p": {"electrons_per_atom": 0.9, "centre_eV": null, "lower_mark_eV": null, "upper_mark_eV": -1.9}, "Am 6d": {"electrons_per_atom": 2.0, "centre_eV": null, "lower_mark_eV": null, "upper_mark_eV": -1.6}, "Am 5f": {"electrons_per_atom": 6.4, "centre_eV": -0.86, "lower_mark_eV": -1.9, "upper_mark_eV": -0.4}, "S 3p": {"electrons_per_atom": 4.5, "centre_eV": -2.71, "lower_mark_eV": -4.3, "upper_mark_eV": -1.5}}, "states_at_the_fermi_level_per_eV_per_atom": 0.45, "mean_states_per_eV_per_atom_in_ranges_from_the_fermi_level": {"−1.5 to 0 eV": 1.14, "−0.3 to 0 eV": 0.49, "0 to 0.3 eV": 0.55, "0 to 1.5 eV": 0.17}, "shares_at_the_fermi_level_percent": {"Am 5f": 71, "S 3p": 21, "Am 6d": 3, "Tl 6p": 3, "Tl 6s": 1, "the rest": 1}, "states_at_the_fermi_level_per_eV_per_atom_of_its_element": {"Tl 6s": 0.017, "Tl 6p": 0.048, "Am 6d": 0.054, "Am 5f": 1.28, "S 3p": 0.19}}, "structure": {"cell": {"a": 4.113, "c": 21.836}, "sites": [["Tl", "3a", 0, 0, 0], ["Am", "3b", 0, 0, 0.5], ["S", "6c", 0, 0, 0.2336]], "relaxed_in": "r²SCAN+rVV10", "starting_structure": "a guess, made by putting other elements into another crystal's structure, with its cell estimated from like compounds, by learned potentials and a fit to DFT's volumes"}, "ground_state": {"method": "r²SCAN+rVV10", "program": "our DFT code", "energy_above_hull_meV_per_atom": 0, "magnetic_order": "antiferromagnetic", "kind_of_order_is_decided_in_this_method": false}, "notes_on_the_results": {"notes": ["Part of Tl 6p lies far down, among the s bands, which pull its lower mark down to −12.4 eV, and can pull its centre too, which comes out at −4.45 eV, so neither is given as a value.", "Part of Am 6d lies far down, among the s bands, which pull its lower mark down to −12.6 eV, and can pull its centre too, which comes out at −4.91 eV, so neither is given as a value.", "Within 1.5 eV of the Fermi level the density of states, per eV and atom and averaged over about 0.1 eV, is highest (2.50) at −0.75 eV. It stays above half of that from −0.93 to −0.48 eV. Within 1.5 eV of the Fermi level it is lowest (0.000) at +1.40 eV.", "The remaining notes are on the crystal's structure and ground state.", "The magnetic order is undecided, since the lowest states are too close to rank with confidence."]}, "run_times": {"this_property": ["Our DFT code, r²SCAN+rVV10 single point with density of states (8 atoms, 10×10×10 k-mesh, 19×19×19 k-mesh for the density of states, spin-polarised): 2.0 min on 16 vCPUs (Intel Xeon)."]}}